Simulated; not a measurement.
{"formula": "MgMn2AlGe2", "space_group": "P4mm", "property": "orbital make-up of the electronic states", "method": {"name": "r²SCAN, with Löwdin's projections of the states", "program": "our DFT code", "known_error": "In our tests on 61 crystals, our DFT code and VASP agreed within 0.05 eV on a centre and 1 point on a share nine times in ten, but another choice of orbitals often changes a share by 10 to 60% of itself, and typically moves a centre by 0.1 eV, or by 0.3 for an early metal's d and 0.7 for a metal's p."}, "notes": ["Our DFT code projects the states on free atoms' orbitals, made orthogonal by Löwdin's method, and our own script averages over energy, so counts and shares are approximate.", "A shell's centre is the mean energy of the middle 80% of its filled states, over all its element's atoms, and its marks are the means around their 10% and 90% points. Its count includes its share of the bonds, so a formally empty shell has one too.", "Energies are from the Fermi level, and states are counted down to −12 eV, or −17 for Al 3p, Ge 4s and Ge 4p. A shell may have gaps between its marks, so its centre is a mean and needn't be a level. Weight in a distant band can pull a mark far out, and the centre too.", "Densities of states are of both spins, and are converged to about 5%, except beside narrow peaks and in dips. Those at the Fermi level are averaged over about 0.1 eV, so beside a steep edge they take in its tail.", "The rest of the states lies in shells that aren't named, such as most elements' outer s, or in no orbital, as between the atoms. Most metals' empty p shells aren't projected on, so their neighbours' counts and shares take in part of that weight.", "The remaining notes are on the crystal's structure and ground state.", "r²SCAN can give a metal moments that are too large, or that the real one lacks, and can choose the wrong order.", "r²SCAN's large moments on Mn made several metals' volumes over 5% too large in our tests."], "values": {"filled_shells": {"Mn 3d": {"electrons_per_atom": 5.7, "centre_eV": -3.12, "lower_mark_eV": -4.8, "upper_mark_eV": -1.0}, "Al 3p": {"electrons_per_atom": 2.0, "centre_eV": -4.81, "lower_mark_eV": -10.1, "upper_mark_eV": -1.3}, "Ge 4s": {"electrons_per_atom": 1.5, "centre_eV": -9.21, "lower_mark_eV": -10.9, "upper_mark_eV": -3.9}, "Ge 4p": {"electrons_per_atom": 3.5, "centre_eV": -3.42, "lower_mark_eV": -6.2, "upper_mark_eV": -1.2}}, "states_at_the_fermi_level_per_eV_per_atom": 0.36, "mean_states_per_eV_per_atom_in_ranges_from_the_fermi_level": {"−1.5 to 0 eV": 0.39, "−0.3 to 0 eV": 0.3, "0 to 0.3 eV": 0.46, "0 to 1.5 eV": 0.59}, "shares_at_the_fermi_level_percent": {"Mn 3d": 57, "Ge 4p": 12, "Al 3p": 8, "Ge 4s": 2, "the rest": 21}, "states_at_the_fermi_level_per_eV_per_atom_of_its_element": {"Mn 3d": 0.61, "Al 3p": 0.18, "Ge 4s": 0.02, "Ge 4p": 0.13}}, "structure": {"cell": {"a": 3.994, "c": 6.269}, "sites": [["Mg", "1a", 0, 0, 0], ["Mn", "2c", 0.5, 0, 0.3301], ["Al", "1b", 0.5, 0.5, 0.6461], ["Ge", "1a", 0, 0, 0.5843], ["Ge", "1b", 0.5, 0.5, 0.0661]], "relaxed_in": "r²SCAN", "starting_structure": "a calculated one from the Open Quantum Materials Database"}, "ground_state": {"method": "r²SCAN", "program": "our DFT code", "energy_above_hull_meV_per_atom": 59, "magnetic_order": "antiferromagnetic"}, "notes_on_the_results": {"notes": ["Within 1.5 eV of the Fermi level the density of states, per eV and atom and averaged over about 0.1 eV, is highest (1.28) at +1.45 eV. Within 1.5 eV of the Fermi level it is lowest (0.29) at −0.15 eV."]}, "run_times": {"this_property": ["Our DFT code, r²SCAN single point with density of states (6 atoms, 486 k-points, 3,179-point k-mesh for the density of states, spin-polarised): 48 s on 16 vCPUs (AMD EPYC)."]}}